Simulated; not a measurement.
{"formula": "ScIn(BO3)2", "space_group": "R-3", "property": "point defect", "of": {"defect": "Tb on In's site"}, "method": {"name": "r²SCAN supercell at one k-point, searched from several starting structures in PBEsol, corrected for its size, and set against HSE06's band edges, with the 4f electrons of Tb held in the core, as many as Tb³⁺ has", "program": "VASP 6.6.1, with our DFT code for the band edges and the permittivity, and pydefect 0.10.1 for the correction", "known_error": "This sort of defect wasn't checked systematically, but donors' levels deeper than 0.1 eV were 0.4 eV from measured ones on average, and anion vacancies' 0.6 eV; any level at which the 4f shell of Tb gains or loses an electron is missing, and so is any charge that needs one; formation energies were 0.5 eV off for Schottky and Frenkel pairs, nearly all in halides, and a like calculation of neutral oxygen vacancies was 0.8 eV off."}, "notes": ["Charges from +2 to −2 were calculated, in a supercell of 80 atoms whose images lie 9.6 Å apart. There, at one mean-value k-point, away from Γ, VASP relaxed 15 defect structures with PBEsol, and then, with r²SCAN, the best at each charge that the defect held. A relaxation stops, often at its first step in the second functional, once it is predicted to gain under 4 meV more in the first or 8 meV in the second, and that gain is counted. One that runs out of steps may have up to 50 meV left. The size correction (after Kumagai and Oba) uses a static permittivity of 10.4 to 10.9 by axis.", "The competing phases have Tb only as trivalent, so a real phase with another valence could raise the defect's least cost.", "The 4f electrons of Tb are held in the core, so any band edge, level or trapping that they would bring is left out.", "O₂ is taken as no richer than at 1000 K and 1 bar, and all else is at 0 K.", "An electron that might trap itself beside it wasn't sought. Only the nearest neighbours are listed, so longer bonds may be left out. HSE06 often makes so wide a gap too narrow, by a few tenths of an eV or, in the widest, by over 2 eV, so levels may lie further from one edge or both than is given, and one just inside the true gap may be missed. The edges' error also passes into the formation energies of charged states, and of those with a shallow or localised carrier.", "The remaining notes are on the crystal's structure and ground state.", "The gap in r²SCAN is typically 20 to 30% too narrow, by our tests."], "caution": "Some of these results are doubtful; see the notes after them.", "values": {"host_band_gap_eV": 5.97, "stable_charges": [0], "further_charges_may_be_stable": true, "transition_levels": [], "formation_energy_with_fermi_level_at_valence_band_top_eV": {"0": 0.29}, "formation_energy_with_fermi_level_in_mid_gap_eV": 0.29, "growth_for_these_energies": {"favours_the_defect": "most", "chemical_potentials_from_elements_at_0_K_eV": {"Tb": -8.76, "In": -3.27}, "in_equilibrium_with": ["solid ScBO₃ from the Materials Project", "solid TbBO₃ (structure by analogy)"]}}, "structure": {"cell": {"a": 4.804, "c": 15.387}, "sites": [["Sc", "3a", 0, 0, 0], ["In", "3b", 0, 0, 0.5], ["B", "6c", 0, 0, 0.2503], ["O", "18f", 0.0084, 0.2907, 0.7493]], "relaxed_in": "r²SCAN", "starting_structure": "a calculated one, made by putting other elements into a structure from the Materials Project or the Crystallography Open Database and relaxing it with the learned potential PET-OMat"}, "ground_state": {"method": "r²SCAN", "program": "our DFT code", "energy_above_hull_meV_per_atom": 0, "magnetic_order": "none"}, "notes_on_the_results": {"notes": ["Aligned by the mean electrostatic potential, HSE06's valence-band top lies 0.82 eV below r²SCAN's, and its conduction-band bottom 0.31 eV above r²SCAN's, whose gap is 4.85 eV with the supercell's settings. Unless it is said below, a deep level stays put while those edges move, so its depth changes by that edge's shift.", "At a charge of 0, it has 6 O at 2.26 Å, where In had 6 O at 2.18 Å. At a charge of −2, it has 6 O at 2.24 Å, where In had 6 O at 2.18 Å. At a charge of +1 the defect has the localised hole. 64% of its orbital is on one O, with 18% in all on two more O nearby. The first O's bond to B, of 1.37 Å, lengthens by 0.03 Å, its bond to Sc, of 2.08 Å, lengthens by 0.20 Å, and its bond to Tb, of 2.27 Å, lengthens by 0.18 Å.", "The following capture's numbers are only for information, and aren't settled, since the energy of one of its two charges isn't. At a charge of −2 the defect can capture a hole from the valence-band top, which frees 5.28 eV. The atoms then move, by 2.5 amu^½ Å in mass-weighted distance, and give 1.01 eV to phonons, so the emission peaks at 4.27 eV. Of that relaxation, 0.09 eV is the correction for the cell's size, mostly for the ions' polarisation beyond it. The motion and its forces are only those within the cell. By the forces that set off that motion, the phonons' mean energy is 59 meV, and so the Huang–Rhys factor is 17. That makes the band 0.58 eV wide at half its height in the cold, and 0.64 eV at 300 K. The two states' parabolas cross 4.5 eV up, which is the classical barrier to capture without light. Any error in HSE06's gap passes into these energies. This capture is at the level (−1/−2), 5.28 eV above the valence-band top and 0.69 eV below the conduction-band bottom. That isn't among the levels above, since the state at a charge of −1 misses being stable by 0.30 eV where it comes nearest. In that state, with one unpaired electron and 48% of the atoms' spin on one In, it has 6 O at 2.25 Å, where In had 6 O at 2.18 Å.", "At a charge of −2, but for the move of the conduction-band bottom to HSE06's, electrons are bound hardly more deeply than in the perfect crystal, if at all, and may lie on the host. So that charge isn't counted. A hole traps itself beside it by 0.56 eV, and in the perfect crystal by 0.54 eV, so the defect hardly binds it, and the energy and levels at a charge of +1 aren't counted. Whether a charge more negative than 0 is stable isn't known, since that turns on an energy that this method can't give.", "These numbers aren't settled, and are only for information. With the Fermi level at the valence-band top, the formation energy came out at −0.27 eV at a charge of +1, 6.17 eV at −1 and 11.46 eV at −2. A localised carrier's energy is from an orbital of the distorted cell without it, and moves with its band edge from r²SCAN to HSE06. Counted from the valence-band top, the runs put the level (+1/0) at 0.56 eV and the level (0/−2) at 5.58 eV."]}, "run_times": {"this_property": ["Our DFT code, r²SCAN single point (10 atoms, 100 k-points): 7 s on 4 vCPUs (Intel Xeon Platinum 8488C).", "Our DFT code, HSE06 single point with band energies (10 atoms, 4×4×4 k-mesh, bands at 1 k-point): 16 s on 16 vCPUs (AMD EPYC).", "Our DFT code, r²SCAN single point with band energies (10 atoms, 196 k-points, bands at 4 k-points): 6 s on 4 vCPUs (Intel Xeon).", "Our DFT code, r²SCAN DFPT Γ-point phonons, permittivity and Born charges with their ground state (10 atoms, 100 k-points, further k-points of its own for the field's response): 15 s on 16 vCPUs (AMD EPYC).", "pydefect, finite-size charge corrections, 19 runs: 1 to 4 s each on 4 vCPUs (AMD EPYC), summing to 48 s.", "Its runs, timed or not, include those on the perfect crystal, and any on an element, but not those behind its hull of competing phases."]}}